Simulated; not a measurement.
{"material": "amorphous Hf₅₀Al₃₉Si₁₁ oxynitride with 13% N", "nominal_atomic_percent": {"Al": 14.47, "Hf": 18.55, "N": 8.18, "O": 54.72, "Si": 4.08}, "how_its_cells_were_made": "The learned potential PET-MAD-S 1.6 cooled 6 melts of about 97 atoms (starting temperature 3900 to 4400 K) at 87 to 97 K/ps, with its pressure corrected to DFT's, to 45% of their starting temperature, and then to 300 K in a few ps. VASP, in r²SCAN+rVV10 without spin, then relaxed each glass's atoms and volume at 0 K. Springs kept the hot anions from pairing. So fast a quench leaves more disorder than a real glass has, and the composition may really crystallise or unmix.", "cell": "Number 4 of 6. One cell's values scatter about the glass's.", "atoms_in_the_cell": {"Al": 14, "Hf": 18, "N": 8, "O": 53, "Si": 4}, "structure": {"method": "A learned potential's quench, last relaxed in r²SCAN+rVV10 by our DFT code.", "cubic_cell_side_angstrom": 10.298, "positions_angstrom": {"Al": [[3.34, 8.48, 0.66], [4.46, 7.94, 3.83], [7.34, 1.79, 3.82], [4.31, 1.83, 3.94], [7.53, 3.26, 9.24], [9.16, 0.82, 8.98], [0.2, 1.03, 4.15], [1.08, 10.18, 7.0], [7.37, 8.81, 4.36], [2.37, 2.92, 1.77], [5.63, 2.42, 6.86], [2.52, 6.06, 2.49], [2.39, 10.14, 2.67], [2.72, 7.85, 7.95]], "Hf": [[8.58, 8.1, 7.51], [5.51, 9.94, 2.22], [5.59, 3.35, 1.28], [8.2, 5.24, 2.02], [6.1, 9.43, 9.2], [3.56, 4.65, 9.31], [0.67, 6.39, 10.16], [0.39, 8.1, 4.73], [7.69, 4.48, 5.78], [5.75, 6.96, 6.89], [0.48, 5.26, 7.26], [6.2, 6.43, 10.12], [2.46, 2.68, 6.69], [4.2, 10.0, 6.39], [8.68, 8.98, 1.68], [4.17, 1.55, 9.24], [0.51, 4.65, 4.17], [9.55, 1.93, 1.57]], "N": [[0.85, 1.42, 5.93], [3.73, 2.84, 0.5], [9.15, 2.56, 9.81], [6.87, 7.6, 8.61], [9.61, 3.83, 6.13], [5.52, 0.65, 7.7], [3.65, 8.87, 2.47], [4.11, 3.2, 7.94]], "O": [[1.82, 10.06, 1.0], [2.29, 6.12, 8.17], [2.15, 8.79, 6.55], [4.66, 0.02, 4.36], [10.16, 7.14, 8.33], [9.92, 9.19, 6.28], [4.5, 10.25, 0.21], [6.19, 2.27, 9.95], [10.25, 8.22, 0.58], [7.89, 2.81, 2.35], [1.29, 6.65, 3.59], [2.44, 6.86, 0.95], [4.42, 8.48, 7.94], [5.69, 5.4, 5.31], [6.95, 3.54, 7.57], [1.21, 3.18, 8.22], [4.74, 5.15, 0.58], [5.6, 1.69, 2.64], [1.85, 4.37, 5.74], [8.86, 1.55, 4.83], [0.05, 6.39, 5.72], [9.59, 0.15, 0.37], [6.25, 4.93, 2.75], [5.01, 7.91, 0.26], [6.12, 8.16, 3.29], [7.77, 6.18, 6.73], [1.3, 9.81, 4.01], [7.74, 7.05, 1.24], [6.54, 2.7, 5.18], [2.1, 8.53, 9.49], [2.82, 1.55, 2.91], [8.74, 5.02, 3.95], [10.04, 5.47, 1.44], [2.03, 4.41, 2.67], [9.67, 0.29, 2.7], [9.9, 4.86, 9.1], [4.32, 3.62, 3.62], [7.1, 8.52, 6.03], [4.46, 7.95, 5.57], [8.09, 9.73, 8.67], [7.25, 0.03, 3.47], [8.82, 1.51, 7.43], [1.69, 4.59, 10.19], [5.03, 5.8, 8.4], [0.47, 10.25, 8.69], [4.04, 6.23, 3.42], [7.24, 4.55, 0.23], [2.78, 0.72, 7.7], [1.0, 2.49, 0.69], [8.94, 8.2, 3.68], [0.31, 2.66, 3.28], [7.02, 9.71, 0.85], [4.07, 1.92, 5.71]], "Si": [[9.59, 2.13, 6.21], [5.07, 5.0, 3.86], [0.42, 3.46, 9.67], [0.78, 9.53, 10.17]]}}, "density": {"method": "The volume that VASP's r²SCAN+rVV10 gave after the learned potential's quench.", "known_error": "It was 4% from the measured density (root mean square) in 45 oxide glasses and dense films.", "g_per_cm3": 7.09}, "thermal_conductivity": {"method": "Calculated by the harmonic theory of Allen and Feldman, in r²SCAN+rVV10 without spin, by our plane-wave PAW DFT code. That relaxed the cell's atoms again at its volume, to 0.003 eV/Å, and found its force constants by perturbation theory, at 500 eV and Γ. They were interpolated to 4×4×4 wavevectors, with the long-ranged forces of the Born charges. A mode's diffusivity sums its couplings to the others by the heat flux, and we gave that sum's delta function a Gaussian's standard deviation of 1.4 meV, which is four spacings of the lower half of the modes. The modes have Bose–Einstein statistics, and the structure is frozen at every temperature. Anharmonicity, the long free paths of sound waves, any electrons' heat and a film's interfaces are left out.", "known_error": "It usually reads low, and it failed its check on films. For about 55 bulk oxide glasses at room temperature, it gave a median 0.8 of the measured value, and 0.65 to 1.1 for eight in ten. About a quarter of those were measured as diffusivities, which we multiplied by our own heat capacities. For 19 oxide and nitride films the median was 0.8 too, but that range was 0.5 to 1.6, and it predicted the changes between one laboratory's films no better than assuming none. In–Zn and In–Ga–Zn oxides read 0.45 to 0.75, and no oxide of Hf or Zr could be checked. Other temperatures are nearly unchecked, and the cold values can be much lower still, as Si₃N₄'s was at 100 K.", "at_300_k_w_per_m_k": 0.891, "along_x_y_and_z_at_300_k_w_per_m_k": [0.86, 0.908, 0.904], "by_temperature_w_per_m_k": {"100 K": 0.367, "150 K": 0.549, "200 K": 0.696, "250 K": 0.808, "300 K": 0.891, "400 K": 0.998, "500 K": 1.06, "600 K": 1.1}}, "dielectric_response": {"method": "Perturbation theory in r²SCAN+rVV10 by our DFT code, on a shifted 2×2×2 mesh, with the ions' part from the harmonic modes at Γ. One soft mode can dominate that part in a cell.", "known_error": "These weren't themselves checked against measurements. In 356 oxide cells both constants were a median 2% above those of a method in VASP, whose static constant erred by about 25% against measured oxides. That one was 1.6 to 1.8 times too high for five of nine films with much La or Zr, and only 0.4 to 0.6 of the four highest measured constants, those of Nb₂O₅, SrTa₂O₆, LaLuO₃ and a bismuth borate.", "electronic_dielectric_constant": 4.04, "static_dielectric_constant": 16.0, "mean_born_charges_e": {"Al": 3.0, "Hf": 4.72, "N": -2.7, "O": -2.25, "Si": 3.51}}, "run_times": ["r²SCAN+rVV10 relaxation, perturbation theory with a field and Allen–Feldman sums in our DFT code (97 atoms): 582 s on 16 vCPUs (AMD EPYC)."]}